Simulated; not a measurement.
{"title": "Selective deposition: MoO₂Cl₂ [dichlorodioxomolybdenum] on a layer of the inhibitor ethanedithiol [1,2-ethanedithiol] on amorphous Al₂O₃ with 7.2 OH per nm²", "layer": {"each_molecule_binds_by": "ethanedithiol + OH* → C₂H₅S₂* + H₂O", "molecules_in_the_full_cell": 3, "molecules_per_nm2": 2.7, "note": "The layer is taken as given here, whether or not it would form and last at a process's temperature."}, "notation": "A star marks what is bound to the surface, and an inhibitor's group is written as its formula in square brackets.", "series": [{"series": "Selective deposition: MoO₂Cl₂ [dichlorodioxomolybdenum] on a layer of ethanedithiol [1,2-ethanedithiol] on each surface", "what_changes": "the surface"}, {"series": "Selective deposition: each precursor on a layer of ethanedithiol [1,2-ethanedithiol] on amorphous Al₂O₃ with 7.2 OH per nm²", "what_changes": "the precursor"}, {"series": "Selective deposition: MoO₂Cl₂ [dichlorodioxomolybdenum] on a layer of each inhibitor on amorphous Al₂O₃ with 7.2 OH per nm²", "what_changes": "the inhibitor"}], "method": {"slab": "The slab was cut from a glass that the learned potential PET-MAD-S 1.6 quenched from the melt, and that r²SCAN+rVV10 relaxed to zero stress. Its lower part is held, and carries three split water molecules. That potential placed the water, and annealed the slab, and r²SCAN+rVV10 then chose among several forms. Learned potentials proposed the layer's packing. For this record DFT relaxed all but the 52 held atoms of the slab's 132 (Al₃₆C₆H₂₆S₆O₅₈), in a periodic cell of 10.36 by 10.70 Å at 90° (1.11 nm²) that is 27.5 Å high. Those atoms and that height are the full layer's.", "dft": "Plane-wave PAW DFT in our DFT code, with a cutoff of 540 eV (around which the plane waves fade out), the Γ point alone, Gaussian smearing of 0.01 eV and a dipole correction. Each gas is one molecule in a box, at the same cutoff. Structures were converged on r²SCAN+rVV10's own forces, to 0.05 eV/Å, or at worst 0.1, unless a doubt says otherwise, by our optimiser, in which a learned potential only chooses the next point. Each energy is then a single point with a search for lower electronic states, magnetic ones included. The values in HSE06-D3(BJ), optB88-vdW, rev-vdW-DF2 and ωB97M-V are such single points on r²SCAN+rVV10's structures, and not those methods' own minima or saddles. VASP 6.6.1 repeated r²SCAN+rVV10's single points, with its own PAW datasets and a cutoff of 600 eV.", "search": "The structures were proposed by the potential PET-MAD (PET-MAD-S 1.6, learned from r²SCAN without spin), with D3(BJ) added. For binding, the whole precursor was dropped on the layer from up to 32 starts, and the lowest were briefly annealed with the layer. A reaction's own start counts as bound too, unless the potential's way in to it has a hump that would hinder it. A lower start behind such a hump is noted, or listed as a reaction if it binds by over 1.8 eV. Each search's energies count from the lowest, in DFT, of a few forms of the layer alone, among them any lower one that it had itself made. These reactions were searched, unless a note says otherwise: up to three sorts with the face itself, at the roomiest places that the layer leaves, and the likeliest of a few sorts of attack on the inhibitor. For each, the precursor was lowered into the layer from up to 32 starts, held with its bonds half made, and annealed. The lowest structures were climbed to saddles, or scanned along those bonds. Where the top was low, the precursor was also drawn back out by stages, to look for a higher point on its way in. DFT then converged the best path's top and its products, but didn't follow the path between them. A saddle has a negative curvature in DFT along the reacting bonds, and may have soft unstable motions besides. Where none was reached, the top is a structure that springs held, without the springs' energy, which can lie above or below the true saddle. Where the way in has a top too, the values are for the one whose free energy at 500 K is estimated to be higher, and each rate takes whichever is higher by its own method and temperature. A second learned potential also annealed some of the best structures, and its structure is used where DFT found that clearly lower. Where that had lowered a saddle much, its products were also relaxed from there, and are given if they're clearly lower. A lower pose or path, or another reaction altogether, may exist.", "states": "All of these are r²SCAN+rVV10's, unless a key names another method. An atom's number is its place in the cell, and a bonded neighbour is any atom within about 1.3 times the sum of the covalent radii, which at a saddle can be a mere contact. Energies count from the surface before the step, with any arriving gas far away. A slab's gap and edges are those of the whole thin slab at its k-points, surface states and underside included, so they aren't the material's own. The dipole is the whole cell's, and is positive where its positive end is on top. The room above a site is the mean distance to the inhibitors' nearest heavy atom from points 1.5, 3 and 4.5 Å above it, each counted up to 6 Å. Positions are those of the precursor and the atoms that hold it, with the vacuum along +z.", "rates": "Rates are by transition-state theory, from each named method's energies on r²SCAN+rVV10's structures, with a value for each temperature. The spread is the range of the methods' logarithms. rev-vdW-DF2 and optB88-vdW are close kin, so their agreement shows little. Gases are ideal, with their translation, rigid rotation, symmetry number and spin. Calculated vibrations are r²SCAN+rVV10's harmonic ones, of the whole molecule and of the surface's light atoms that it engages. A small imaginary one counts as real, and any under 50 cm⁻¹ is raised to that. Estimated vibrations come from a rule of ours, which turns a gas's rigid motions into soft vibrations and is fitted to calculated ones, so their prefactors are only typical ones. On 919 calculated states, most of them outside that fit, it misses the free energy's thermal part by 12% on average (about 13-fold in a rate at 280 °C), and by far more with bulky ligands, so it's shifted to match a like calculated state where there is one. Every site is taken to cover 0.2 nm², to match the calculated one, to ignore its neighbours and to trap each molecule that strikes it while it's empty. Desorption follows from that by detailed balance. “At once” marks a constant over kT/h, about 10¹³ s⁻¹, where this theory fails and no spread is given. A reaction's rate is how fast an unreacted site is converted for good, if that were its only reaction. A product can fall back until its by-product leaves, or until a further step uses it up, which is assumed to take a second. Only the time that a site spends unreacted is counted, so a rate can exceed that step's. The rate includes the wait for a molecule, so it can't exceed the collisions, and methods that all reach that limit may still differ on the barrier. Tunnelling, other conformers and a weakly bound molecule's free gliding are left out, so the spread isn't the whole error. These are single steps on an ideal face, and not rates of growth."}, "known_errors": ["This method's transition states missed our check against measurements: r²SCAN+rVV10 put 18 of 19, mostly of small molecules on silicon and metals, lower against the gas than experiments do, and was off by 0.38 eV on average (76% of their mean size, or 3.7 decades in a rate at 250 °C), and rev-vdW-DF2 by 0.30 eV (59%). A second check judged r²SCAN+rVV10's mean errors by pass marks that we fixed beforehand. Its measurements are mostly of small molecules, and its desorptions mostly of weakly bound ones, near 200 K. The 55 free-energy barriers to desorption from metals were 22% off, mostly too high, which passes, but is no better than guessing one value for all (rev-vdW-DF2 was 30% off, mostly too low, and misses). Without Au and Ag r²SCAN+rVV10's error is 32%, which would miss. The 31 on bare oxides and graphite were 18% off, which passes (rev-vdW-DF2 was 29% off, and misses). The 20 prefactors of desorption were 1.5 decades off, mostly too high, which only just passes, but is no better than guessing one value for all. The 16 free-energy barriers to a first reaction on metals were 26% off, mostly too low, which misses (rev-vdW-DF2 was 26% off, mostly too low, and misses). The 14 free-energy barriers to a layer's decomposition on metals were 51% off, mostly too high, which misses, and is no better than guessing one value for all (rev-vdW-DF2 was 50% off, and misses). The worst was four times too high, in a perfect layer that left its fragments no free site, and 3 more layers gave no value. The 10 chances that a precursor reacts at a collision were 4.2 decades off, too high in 8, which misses, and is no better than guessing one value for all (rev-vdW-DF2 was 4.0 decades off, too high in 8, and misses). About half of those references are our estimates from the dose that saturates a face, whereas the calculation is for its best site. The 12 chances that H₂ or CH₄ reacts at a collision with a metal were 1.6 decades off, too high in 12, which passes (rev-vdW-DF2 was 1.0 decades off, too high in 10, and passes). The 43 full layers' densities were 27% off, which misses. On metals the outcome was right for 42 of 43 molecules that react on heating, and 18 of 27 that leave whole, which misses. Another 5 of its slowest cases hadn't ended. No rate was checked for a precursor of Mo, Ru or Hf, on a native oxide, or for any precursor on a layer.", "The layer is one packing in a small periodic cell, on an ideal slab, and a missing molecule repeats in every cell. A real layer has a range of gaps, and boundaries and dirt, and can spread aside to make room. A co-reactant can also change it, as by hydrolysing a silane's remaining ligands. So these numbers don't say whether a real film grows. No barrier in a layer has been checked against a measurement.", "Forty cases on layers were searched again, from another seed and with twice the effort. In r²SCAN+rVV10, 76 bound states moved by 0.06 eV on average (5% of the binding), and three were lower by 0.2 to 0.9 eV. 126 reactions' tops moved by 0.15 eV (13% of their mean distance from the gas's level): 12 were lower by 0.2 to 1.3 eV, and 14 higher by 0.2 to 1.0. So the fastest rate at 250 °C moved over a hundredfold on 17 of 75 faces. Both searches share their potentials and their rules for sites, and can miss the same path.", "Outside the rates, energies are electronic ones, extrapolated to no smearing, with no zero-point, thermal or entropy terms and no spin–orbit coupling. They hold for this slab and coverage, and the slab's size wasn't varied for this case.", "These are calculated steps on ideal slabs, and no forecast of whether or where a film grows, even where the methods agree. A rule that we built on such steps called 22 of 50 published cases of selective deposition rightly (44%), where always saying “no selectivity” gets 25.", "The Al₂O₃ slab isn't in its lowest form. The values here count from the slab as it was prepared, unless they say otherwise."], "doubts": ["This is one patch of 1.1 nm² of one glass, whose sites differ from each other and from other patches'."], "on_the_full_layer": {"doubts": ["Some of these results are doubtful; see the notes after them."], "the_layer_alone": {"room_above_the_roomiest_site_Å": 3.6, "gap_eV": {"r²SCAN+rVV10": 3.16, "HSE06-D3(BJ)": 3.9}, "band_edges_from_the_vacuum_eV": {"r²SCAN+rVV10": {"highest_filled": -5.78, "lowest_empty": -2.61}, "HSE06-D3(BJ)": {"highest_filled": -6.29, "lowest_empty": -2.39}}, "dipole_e_Å": -0.56}, "binding": {"doubts": ["Some of these results are doubtful; see the notes after them."], "value": {"quantity": "adsorption energy of the whole precursor, which is negative where it binds", "eV": {"r²SCAN+rVV10": -1.09, "HSE06-D3(BJ)": -1.32, "optB88-vdW": -1.1, "rev-vdW-DF2": -0.9, "ωB97M-V": -1.11, "r²SCAN+rVV10 in VASP": -1.1}, "agreement": "The slab's 5 methods with dispersion agree on the sign, and span 0.42 eV, or 39% of r²SCAN+rVV10's value."}, "held_by": "bonding of its Mo to an inhibitor's S", "shortest_distances_Å": {"its Mo to an inhibitor's S": 2.53}, "height_of_its_Mo_above_the_undisturbed_layer's_highest_heavy_atom_Å": -1.3, "bader_charge_of_the_bound_molecule_e": -0.31, "changes_among_the_surface's_own_bonds": "O69–H104 formed, and O79–H104 parted", "notes_on_the_results": {"doubts": ["A proton of the surface has already moved in the bound state, from which no path was searched, so a barrier from it is an upper limit, and a rate that waits on it a lower one."]}}, "reactions": [{"sort": "exchange of its Cl with the face's O–H", "equation": "O–H* + MoO₂Cl₂ → O–MoO₂Cl* + HCl"}, {"sort": "an attack at the S that anchors the inhibitor, with a ligand going to the face's Al", "equation": "[C₂H₅S₂]* + MoO₂Cl₂ → Cl* + [C₂H₅S₂]MoO₂Cl", "outcome": "DFT converged a saddle. On the way in between the inhibitors, the potential found no hump that lay above both its own top of the reaction and a level 1.1 eV under the gas.", "doubts": ["Some of these results are doubtful; see the notes after them."], "values": [{"quantity": "energy of the saddle, from the layer and the gas apart", "eV": {"r²SCAN+rVV10": -0.59, "HSE06-D3(BJ)": -0.8, "optB88-vdW": -0.64, "rev-vdW-DF2": -0.45, "ωB97M-V": -0.59, "r²SCAN+rVV10 in VASP": -0.59}, "agreement": "The slab's 5 methods with dispersion agree on the sign, and span 0.35 eV, or 59% of r²SCAN+rVV10's value."}, {"quantity": "barrier, from the bound precursor to the saddle", "eV": {"r²SCAN+rVV10": 0.51, "HSE06-D3(BJ)": 0.52, "optB88-vdW": 0.47, "rev-vdW-DF2": 0.45, "ωB97M-V": 0.52, "r²SCAN+rVV10 in VASP": 0.52}, "agreement": "The slab's 5 methods with dispersion span 0.07 eV, or 14% of r²SCAN+rVV10's value."}, {"quantity": "reaction energy with all the products on the surface, from the layer and the gas apart", "eV": {"r²SCAN+rVV10": -1.39, "HSE06-D3(BJ)": -1.61, "optB88-vdW": -1.4, "rev-vdW-DF2": -1.17, "ωB97M-V": -1.38, "r²SCAN+rVV10 in VASP": -1.41}, "agreement": "The slab's 5 methods with dispersion agree on the sign, and span 0.44 eV, or 32% of r²SCAN+rVV10's value."}, {"quantity": "reaction energy with its last product in the gas, from the layer and the gas apart", "eV": {"r²SCAN+rVV10": -0.19, "HSE06-D3(BJ)": -0.08, "optB88-vdW": 0.02, "rev-vdW-DF2": -0.11, "ωB97M-V": -0.07, "r²SCAN+rVV10 in VASP": -0.18}, "agreement": "The slab's 5 methods with dispersion lie on both sides of zero, and span 0.21 eV, or 111% of r²SCAN+rVV10's value."}], "states": [{"state": "the reaction's top", "energy_eV": -0.59, "lengths_Å": {"Mo133–S109": 2.41, "Cl136–Al75": 2.52, "Mo133–Cl136": 2.57, "S109–Al75": 2.61}, "height_of_its_Mo_above_the_undisturbed_layer's_highest_heavy_atom_Å": -1.8, "bonded_neighbours_Å": {"Al75": "O90 1.76, O100 1.86, O77 1.89, O79 2.23, Cl136 2.52, S109 2.61", "S109": "C108 1.84, Mo133 2.41, Al75 2.61", "Mo133": "O134 1.68, O135 1.69, Cl137 2.29, Cl136 2.57, S109 2.41", "Cl136": "Al75 2.52, Mo133 2.57"}, "bader_charges_e": {"Al75": 2.56, "S109": -0.56, "Mo133": 2.41, "Cl136": -0.69}, "gap_eV": {"r²SCAN+rVV10": 1.9, "HSE06-D3(BJ)": 2.77}, "dipole_e_Å": -0.58}, {"state": "the products on the surface", "energy_eV": -1.39, "lengths_Å": {"Mo133–S109": 2.37, "Cl136–Al75": 2.24, "Mo133–Cl136": 2.74, "S109–Al75": 4.38}, "height_of_its_Mo_above_the_undisturbed_layer's_highest_heavy_atom_Å": -1.9, "other_changes_among_the_surface's_own_bonds": "O69–H104 formed, and O79–H104 parted", "bonded_neighbours_Å": {"Al75": "O90 1.76, O77 1.87, O100 1.89, O79 1.90, Cl136 2.24", "S109": "C108 1.84, Mo133 2.37", "Mo133": "O135 1.69, O134 1.70, Cl137 2.29, Cl136 2.74, S109 2.37", "Cl136": "Al75 2.24, Mo133 2.74"}, "bader_charges_e": {"Al75": 2.57, "S109": -0.4, "Mo133": 2.38, "Cl136": -0.78}, "gap_eV": {"r²SCAN+rVV10": 1.97, "HSE06-D3(BJ)": 2.87}, "dipole_e_Å": -0.64}, {"state": "the surface without what leaves", "energy_eV": -0.19, "lengths_Å": {"Cl136–Al75": 2.16}, "other_changes_among_the_surface's_own_bonds": "O69–H104 formed, and O79–H104 parted", "bonded_neighbours_Å": {"Al75": "O90 1.78, O77 1.89, O100 1.91, O79 1.93, Cl136 2.16", "Cl136": "Al75 2.16"}, "bader_charges_e": {"Al75": 2.57, "Cl136": -0.85}, "gap_eV": {"r²SCAN+rVV10": 3.35, "HSE06-D3(BJ)": 4.07}, "dipole_e_Å": -0.52}], "positions_Å": {"the reaction's top": "Al75 9.18 2.56 15.98; O77 9.49 0.93 15.09; O79 10.65 2.91 14.33; O90 8.69 4.14 15.39; O100 7.58 1.67 16.29; C108 13.02 1.65 17.09; S109 11.29 2.14 17.47; Mo133 11.39 4.31 18.53; O134 11.31 5.55 17.40; O135 13.04 4.06 18.82; Cl136 8.96 3.47 18.32; Cl137 10.73 5.03 20.60"}, "notes_on_the_results": {"doubts": ["Its saddle wasn't followed down to the reactants and the products."]}}], "rates": {"celsius": [250, 400, 550], "gas_pressure_Pa": 10, "log10_collisions_with_a_site_per_second": [4.2, 4.2, 4.1], "the_whole_molecule": {"vibrations": "estimated", "entropy_of_adsorption_J_per_mol_K_at_400_C_and_1_bar": -204, "desorption": {"log10_prefactor_per_second_at_400_C": 18.6, "arrhenius_activation_energy_eV_at_400_C": {"r²SCAN+rVV10": 1.01, "rev-vdW-DF2": 0.82, "optB88-vdW": 1.02, "HSE06-D3(BJ)": 1.23, "ωB97M-V": 1.02}, "log10_rate_constant_per_second": {"r²SCAN+rVV10": [8.9, 11.0, 12.4], "rev-vdW-DF2": [10.7, 12.5, "at once"], "optB88-vdW": [8.8, 11.0, 12.4], "HSE06-D3(BJ)": [6.7, 9.4, 11.0], "ωB97M-V": [8.7, 10.9, 12.3], "spread": [4.0, 3.1, null]}}, "log10_share_of_sites_taken_if_it_did_not_react": {"r²SCAN+rVV10": [-4.6, -6.9, -8.3], "rev-vdW-DF2": [-6.5, -8.3, -9.5], "optB88-vdW": [-4.6, -6.8, -8.3], "HSE06-D3(BJ)": [-2.5, -5.2, -6.9], "ωB97M-V": [-4.5, -6.8, -8.2], "spread": [4.0, 3.1, 2.6]}}, "reactions": [{"equation": "O–H* + MoO₂Cl₂ → O–MoO₂Cl* + HCl"}, {"equation": "[C₂H₅S₂]* + MoO₂Cl₂ → Cl* + [C₂H₅S₂]MoO₂Cl, where the inhibitor's group is in square brackets", "vibrations": "calculated and estimated", "over_its_transition_state_from_the_bound_molecule": {"log10_prefactor_per_second_at_400_C": 13.2, "arrhenius_activation_energy_eV_at_400_C": {"r²SCAN+rVV10": 0.56, "rev-vdW-DF2": 0.51, "optB88-vdW": 0.52, "HSE06-D3(BJ)": 0.58, "ωB97M-V": 0.57}, "log10_rate_constant_per_second": {"r²SCAN+rVV10": [7.8, 9.0, 9.8], "rev-vdW-DF2": [8.3, 9.4, 10.1], "optB88-vdW": [8.2, 9.3, 10.0], "HSE06-D3(BJ)": [7.7, 8.9, 9.7], "ωB97M-V": [7.7, 8.9, 9.7], "spread": [0.6, 0.5, 0.4]}}, "log10_reverse_rate_constant_per_second": {"r²SCAN+rVV10": [4.9, 6.8, 7.9], "rev-vdW-DF2": [5.7, 7.4, 8.5], "optB88-vdW": [5.3, 7.1, 8.2], "HSE06-D3(BJ)": [4.9, 6.7, 7.9], "ωB97M-V": [5.1, 6.9, 8.1], "spread": [0.8, 0.7, 0.6]}, "desorption_of_its_by_product": {"log10_prefactor_per_second_at_400_C": 20.1, "arrhenius_activation_energy_eV_at_400_C": {"r²SCAN+rVV10": 1.12, "rev-vdW-DF2": 0.98, "optB88-vdW": 1.33, "HSE06-D3(BJ)": 1.44, "ωB97M-V": 1.22}, "log10_rate_constant_per_second": {"r²SCAN+rVV10": [9.3, 11.7, 13.2], "rev-vdW-DF2": [10.6, 12.7, "at once"], "optB88-vdW": [7.2, 10.1, 11.9], "HSE06-D3(BJ)": [6.2, 9.3, 11.2], "ωB97M-V": [8.3, 10.9, 12.6], "spread": [4.4, 3.4, null]}}, "log10_chance_that_a_colliding_molecule_reacts_before_it_leaves": {"r²SCAN+rVV10": [-1.1, -2.1, -2.6], "rev-vdW-DF2": [-2.4, -3.1, -3.5], "optB88-vdW": [-0.7, -1.7, -2.3], "HSE06-D3(BJ)": [0.0, -0.6, -1.4], "ωB97M-V": [-1.1, -2.0, -2.6], "spread": [2.4, 2.5, 2.1]}, "log10_rate_per_site_per_second_if_it_were_the_only_reaction": {"r²SCAN+rVV10": [3.1, 2.1, 1.5], "rev-vdW-DF2": [1.9, 1.1, 0.7], "optB88-vdW": [3.5, 2.5, 1.8], "HSE06-D3(BJ)": [4.2, 3.5, 2.7], "ωB97M-V": [3.2, 2.1, 1.5], "spread": [2.3, 2.4, 2.0]}}]}, "notes_on_the_results": {"doubts": ["D3's coefficients for Mo switch near these structures, by a step of about 0.10 eV for each such atom, so HSE06-D3(BJ)'s values are less sure."]}}, "on_the_layer_with_one_molecule_missing": {"the_layer_alone": {"room_above_the_roomiest_site_Å": 4.6, "gap_eV": {"r²SCAN+rVV10": 3.31, "HSE06-D3(BJ)": 4.04}, "band_edges_from_the_vacuum_eV": {"r²SCAN+rVV10": {"highest_filled": -5.33, "lowest_empty": -2.02}, "HSE06-D3(BJ)": {"highest_filled": -5.83, "lowest_empty": -1.79}}, "dipole_e_Å": -0.18}, "binding": {"value": {"quantity": "adsorption energy of the whole precursor, which is negative where it binds", "eV": {"r²SCAN+rVV10": -1.46, "HSE06-D3(BJ)": -1.63, "optB88-vdW": -1.51, "rev-vdW-DF2": -1.31, "ωB97M-V": -1.41, "r²SCAN+rVV10 in VASP": -1.47}, "agreement": "The slab's 5 methods with dispersion agree on the sign, and span 0.32 eV, or 22% of r²SCAN+rVV10's value."}, "held_by": "bonding of its Mo to an inhibitor's S and hydrogen bonding of its O to the face's H", "shortest_distances_Å": {"its O to the face's H": 1.7, "its Mo to an inhibitor's S": 2.57}, "height_of_its_Mo_above_the_undisturbed_layer's_highest_heavy_atom_Å": 0.0, "bader_charge_of_the_bound_molecule_e": -0.31}, "reactions": [{"sort": "exchange of its Cl with the face's O–H", "equation": "O–H* + MoO₂Cl₂ → O–MoO₂Cl* + HCl", "outcome": "DFT converged a saddle, which in the learned potential leads from the whole precursor to the products. On the way in between the inhibitors, the potential found no hump that lay above both its own top of the reaction and a level 1.1 eV under the gas.", "values": [{"quantity": "energy of the saddle, from the layer and the gas apart", "eV": {"r²SCAN+rVV10": -0.4, "HSE06-D3(BJ)": -0.5, "optB88-vdW": -0.42, "rev-vdW-DF2": -0.29, "ωB97M-V": -0.23, "r²SCAN+rVV10 in VASP": -0.41}, "agreement": "The slab's 5 methods with dispersion agree on the sign, and span 0.27 eV, or 68% of r²SCAN+rVV10's value."}, {"quantity": "barrier, from the bound precursor to the saddle", "eV": {"r²SCAN+rVV10": 1.07, "HSE06-D3(BJ)": 1.12, "optB88-vdW": 1.09, "rev-vdW-DF2": 1.02, "ωB97M-V": 1.18, "r²SCAN+rVV10 in VASP": 1.05}, "agreement": "The slab's 5 methods with dispersion span 0.16 eV, or 15% of r²SCAN+rVV10's value."}, {"quantity": "reaction energy with all the products on the surface, from the layer and the gas apart", "eV": {"r²SCAN+rVV10": -1.03, "HSE06-D3(BJ)": -1.18, "optB88-vdW": -1.08, "rev-vdW-DF2": -0.88, "ωB97M-V": -0.89, "r²SCAN+rVV10 in VASP": -1.05}, "agreement": "The slab's 5 methods with dispersion agree on the sign, and span 0.30 eV, or 29% of r²SCAN+rVV10's value."}, {"quantity": "reaction energy with its last product in the gas, from the layer and the gas apart", "eV": {"r²SCAN+rVV10": -0.38, "HSE06-D3(BJ)": -0.56, "optB88-vdW": -0.43, "rev-vdW-DF2": -0.31, "ωB97M-V": -0.42, "r²SCAN+rVV10 in VASP": -0.4}, "agreement": "The slab's 5 methods with dispersion agree on the sign, and span 0.25 eV, or 66% of r²SCAN+rVV10's value."}], "states": [{"state": "the reaction's top", "energy_eV": -0.4, "lengths_Å": {"H102–Cl130": 1.84, "Mo126–O103": 1.97, "O71–H102": 1.04, "Mo126–Cl130": 2.69}, "height_of_its_Mo_above_the_undisturbed_layer's_highest_heavy_atom_Å": 0.2, "other_changes_among_the_surface's_own_bonds": "O71–H104 formed", "bonded_neighbours_Å": {"O71": "H102 1.04, H104 1.11, Al88 1.93, Al89 2.01", "H102": "O71 1.04", "O103": "Al84 1.78, Mo126 1.97", "Mo126": "O128 1.69, O127 1.70, O103 1.97, Cl129 2.27, Cl130 2.69", "Cl130": "Mo126 2.69"}, "bader_charges_e": {"O71": -1.44, "H102": 0.61, "O103": -1.39, "Mo126": 2.58, "Cl130": -0.67}, "gap_eV": {"r²SCAN+rVV10": 1.76, "HSE06-D3(BJ)": 2.63}, "dipole_e_Å": -1.0}, {"state": "the products on the surface", "energy_eV": -1.03, "lengths_Å": {"H102–Cl130": 1.45, "Mo126–O103": 1.84, "O71–H102": 4.15, "Mo126–Cl130": 5.45}, "height_of_its_Mo_above_the_undisturbed_layer's_highest_heavy_atom_Å": 0.1, "other_changes_among_the_surface's_own_bonds": "O71–H104 formed, and O103–H104 parted", "bonded_neighbours_Å": {"O71": "H104 0.97, Al88 1.84, Al89 1.87", "H102": "Cl130 1.45", "O103": "Al84 1.76, Mo126 1.84", "Mo126": "O127 1.69, O128 1.70, O103 1.84, Cl129 2.27", "Cl130": "H102 1.45"}, "bader_charges_e": {"O71": -1.49, "H102": 0.34, "O103": -1.32, "Mo126": 2.58, "Cl130": -0.54}, "gap_eV": {"r²SCAN+rVV10": 2.4, "HSE06-D3(BJ)": 3.23}, "dipole_e_Å": -0.77}, {"state": "the surface without what leaves", "energy_eV": -0.38, "lengths_Å": {"Mo126–O103": 1.84}, "height_of_its_Mo_above_the_undisturbed_layer's_highest_heavy_atom_Å": 0.1, "other_changes_among_the_surface's_own_bonds": "O71–H104 formed, and O103–H104 parted", "bonded_neighbours_Å": {"O71": "H104 0.97, Al88 1.85, Al89 1.87", "O103": "Al84 1.76, Mo126 1.84", "Mo126": "O127 1.69, O128 1.70, O103 1.84, Cl129 2.27"}, "bader_charges_e": {"O71": -1.49, "O103": -1.31, "Mo126": 2.58}, "gap_eV": {"r²SCAN+rVV10": 2.09, "HSE06-D3(BJ)": 2.9}, "dipole_e_Å": -0.69}]}, {"sort": "an attack at the S that anchors the inhibitor, with a ligand going to the face's Al", "equation": "[C₂H₅S₂]* + MoO₂Cl₂ → Cl* + [C₂H₅S₂]MoO₂Cl", "outcome": "DFT converged a saddle, which in the learned potential leads from the whole precursor to the products. On the way in between the inhibitors, the potential found no hump that lay above both its own top of the reaction and a level 1.1 eV under the gas.", "values": [{"quantity": "energy of the saddle, from the layer and the gas apart", "eV": {"r²SCAN+rVV10": -0.7, "HSE06-D3(BJ)": -0.94, "optB88-vdW": -0.78, "rev-vdW-DF2": -0.6, "ωB97M-V": -0.7, "r²SCAN+rVV10 in VASP": -0.69}, "agreement": "The slab's 5 methods with dispersion agree on the sign, and span 0.34 eV, or 49% of r²SCAN+rVV10's value."}, {"quantity": "barrier, from the bound precursor to the saddle", "eV": {"r²SCAN+rVV10": 0.76, "HSE06-D3(BJ)": 0.68, "optB88-vdW": 0.73, "rev-vdW-DF2": 0.71, "ωB97M-V": 0.71, "r²SCAN+rVV10 in VASP": 0.77}, "agreement": "The slab's 5 methods with dispersion span 0.08 eV, or 11% of r²SCAN+rVV10's value."}, {"quantity": "reaction energy with all the products on the surface, from the layer and the gas apart", "eV": {"r²SCAN+rVV10": -1.39, "HSE06-D3(BJ)": -1.58, "optB88-vdW": -1.38, "rev-vdW-DF2": -1.18, "ωB97M-V": -1.34, "r²SCAN+rVV10 in VASP": -1.4}, "agreement": "The slab's 5 methods with dispersion agree on the sign, and span 0.40 eV, or 29% of r²SCAN+rVV10's value."}, {"quantity": "reaction energy with its last product in the gas, from the layer and the gas apart", "eV": {"r²SCAN+rVV10": -0.32, "HSE06-D3(BJ)": -0.25, "optB88-vdW": -0.15, "rev-vdW-DF2": -0.26, "ωB97M-V": -0.2, "r²SCAN+rVV10 in VASP": -0.31}, "agreement": "The slab's 5 methods with dispersion agree on the sign, and span 0.17 eV, or 53% of r²SCAN+rVV10's value."}], "states": [{"state": "the reaction's top", "energy_eV": -0.7, "lengths_Å": {"Mo126–S111": 2.43, "Cl129–Al75": 2.46, "Mo126–Cl129": 2.57, "S111–Al75": 2.77}, "height_of_its_Mo_above_the_undisturbed_layer's_highest_heavy_atom_Å": -0.2, "bonded_neighbours_Å": {"Al75": "O90 1.76, O100 1.85, O77 1.86, O79 2.32, Cl129 2.46, S111 2.77", "S111": "C110 1.85, Mo126 2.43, Al75 2.77", "Mo126": "O128 1.69, O127 1.69, Cl130 2.32, Cl129 2.57, S111 2.43", "Cl129": "Al75 2.46, Mo126 2.57"}, "bader_charges_e": {"Al75": 2.56, "S111": -0.52, "Mo126": 2.41, "Cl129": -0.69}, "gap_eV": {"r²SCAN+rVV10": 1.9, "HSE06-D3(BJ)": 2.76}, "dipole_e_Å": -0.55}, {"state": "the products on the surface", "energy_eV": -1.39, "lengths_Å": {"Mo126–S111": 2.37, "Cl129–Al75": 2.25, "Mo126–Cl129": 2.75, "S111–Al75": 4.42}, "height_of_its_Mo_above_the_undisturbed_layer's_highest_heavy_atom_Å": -0.1, "other_changes_among_the_surface's_own_bonds": "O69–H106 formed, and O79–H106 parted", "bonded_neighbours_Å": {"Al75": "O90 1.78, O77 1.86, O100 1.90, O79 1.91, Cl129 2.25", "S111": "C110 1.84, Mo126 2.37", "Mo126": "O128 1.69, O127 1.70, Cl130 2.29, Cl129 2.75, S111 2.37", "Cl129": "Al75 2.25, Mo126 2.75"}, "bader_charges_e": {"Al75": 2.57, "S111": -0.38, "Mo126": 2.38, "Cl129": -0.78}, "gap_eV": {"r²SCAN+rVV10": 1.98, "HSE06-D3(BJ)": 2.88}, "dipole_e_Å": -0.51}, {"state": "the surface without what leaves", "energy_eV": -0.32, "lengths_Å": {"Cl129–Al75": 2.16}, "other_changes_among_the_surface's_own_bonds": "O69–H106 formed, and O79–H106 parted", "bonded_neighbours_Å": {"Al75": "O90 1.79, O77 1.88, O100 1.93, O79 1.94, Cl129 2.16", "Cl129": "Al75 2.16"}, "bader_charges_e": {"Al75": 2.57, "Cl129": -0.86}, "gap_eV": {"r²SCAN+rVV10": 3.37, "HSE06-D3(BJ)": 4.1}, "dipole_e_Å": -0.43}], "positions_Å": {"the reaction's top": "Al75 9.09 2.51 15.95; O77 9.49 0.93 15.05; O79 10.66 2.92 14.29; O90 8.68 4.13 15.40; O100 7.59 1.50 16.33; C110 13.20 2.01 17.22; S111 11.38 2.18 17.48; Mo126 11.25 4.45 18.35; O127 12.05 5.23 17.08; O128 12.40 4.21 19.55; Cl129 8.94 3.33 18.26; Cl130 9.98 6.17 19.24"}}], "rates": {"celsius": [250, 400, 550], "gas_pressure_Pa": 10, "log10_collisions_with_a_site_per_second": [4.2, 4.2, 4.1], "the_whole_molecule": {"vibrations": "estimated", "entropy_of_adsorption_J_per_mol_K_at_400_C_and_1_bar": -207, "desorption": {"log10_prefactor_per_second_at_400_C": 18.8, "arrhenius_activation_energy_eV_at_400_C": {"r²SCAN+rVV10": 1.46, "rev-vdW-DF2": 1.31, "optB88-vdW": 1.51, "HSE06-D3(BJ)": 1.63, "ωB97M-V": 1.41}, "log10_rate_constant_per_second": {"r²SCAN+rVV10": [4.7, 7.8, 9.8], "rev-vdW-DF2": [6.1, 9.0, 10.7], "optB88-vdW": [4.2, 7.5, 9.5], "HSE06-D3(BJ)": [3.1, 6.6, 8.8], "ωB97M-V": [5.2, 8.2, 10.1], "spread": [3.0, 2.4, 1.9]}}, "log10_share_of_sites_taken_if_it_did_not_react": {"r²SCAN+rVV10": [-0.6, -3.7, -5.7], "rev-vdW-DF2": [-1.9, -4.8, -6.6], "optB88-vdW": [-0.3, -3.3, -5.4], "HSE06-D3(BJ)": [0.0, -2.4, -4.7], "ωB97M-V": [-1.0, -4.1, -6.0], "spread": [1.9, 2.4, 1.9]}}, "reactions": [{"equation": "O–H* + MoO₂Cl₂ → O–MoO₂Cl* + HCl", "vibrations": "calculated and estimated", "over_its_transition_state_from_the_bound_molecule": {"log10_prefactor_per_second_at_400_C": 13.2, "log10_rate_constant_per_second": {"r²SCAN+rVV10": [2.9, 5.2, 6.7], "rev-vdW-DF2": [3.3, 5.5, 6.9], "optB88-vdW": [2.7, 5.0, 6.5], "HSE06-D3(BJ)": [2.4, 4.8, 6.3], "ωB97M-V": [1.9, 4.4, 6.0], "spread": [1.4, 1.1, 0.9]}}, "log10_rate_per_site_per_second_if_it_were_the_only_reaction": {"r²SCAN+rVV10": [2.3, 1.5, 1.0], "rev-vdW-DF2": [1.4, 0.7, 0.3], "optB88-vdW": [2.4, 1.7, 1.1], "HSE06-D3(BJ)": [2.4, 2.3, 1.6], "ωB97M-V": [0.9, 0.3, 0.0], "spread": [1.5, 2.0, 1.6]}}, {"equation": "[C₂H₅S₂]* + MoO₂Cl₂ → Cl* + [C₂H₅S₂]MoO₂Cl, where the inhibitor's group is in square brackets", "vibrations": "calculated and estimated", "over_its_transition_state_from_the_bound_molecule": {"log10_prefactor_per_second_at_400_C": 13.3, "arrhenius_activation_energy_eV_at_400_C": {"r²SCAN+rVV10": 0.89, "rev-vdW-DF2": 0.84, "optB88-vdW": 0.86, "HSE06-D3(BJ)": 0.81, "ωB97M-V": 0.84}, "log10_rate_constant_per_second": {"r²SCAN+rVV10": [4.8, 6.7, 7.9], "rev-vdW-DF2": [5.3, 7.0, 8.2], "optB88-vdW": [5.1, 6.9, 8.1], "HSE06-D3(BJ)": [5.5, 7.3, 8.4], "ωB97M-V": [5.3, 7.1, 8.2], "spread": [0.7, 0.6, 0.5]}}, "log10_reverse_rate_constant_per_second": {"r²SCAN+rVV10": [6.0, 7.6, 8.6], "rev-vdW-DF2": [7.1, 8.4, 9.3], "optB88-vdW": [7.0, 8.3, 9.2], "HSE06-D3(BJ)": [6.5, 8.0, 8.9], "ωB97M-V": [6.5, 8.0, 9.0], "spread": [1.1, 0.8, 0.7]}, "desorption_of_its_by_product": {"log10_prefactor_per_second_at_400_C": 20.1, "arrhenius_activation_energy_eV_at_400_C": {"r²SCAN+rVV10": 1.0, "optB88-vdW": 1.15, "HSE06-D3(BJ)": 1.27, "ωB97M-V": 1.07}, "log10_rate_constant_per_second": {"r²SCAN+rVV10": [10.5, 12.6, "at once"], "rev-vdW-DF2": [12.0, "at once", "at once"], "optB88-vdW": [9.0, 11.5, 13.1], "HSE06-D3(BJ)": [7.9, 10.7, 12.4], "ωB97M-V": [9.8, 12.1, "at once"], "spread": [4.1, null, null]}}, "log10_chance_that_a_colliding_molecule_reacts_before_it_leaves": {"r²SCAN+rVV10": [-0.3, -1.2, -1.9], "rev-vdW-DF2": [-0.9, -1.9, -2.5], "optB88-vdW": [-0.1, -0.6, -1.4], "HSE06-D3(BJ)": [0.0, -0.1, -0.6], "ωB97M-V": [-0.2, -1.2, -1.9], "spread": [0.9, 1.8, 1.9]}, "log10_rate_per_site_per_second_if_it_were_the_only_reaction": {"r²SCAN+rVV10": [3.9, 3.0, 2.2], "rev-vdW-DF2": [3.3, 2.2, 1.6], "optB88-vdW": [4.1, 3.5, 2.7], "HSE06-D3(BJ)": [4.2, 4.1, 3.5], "ωB97M-V": [3.9, 3.0, 2.2], "spread": [0.9, 1.9, 1.9]}}]}}, "run_times": ["annealing of the layer with the learned potential PET-MAD and D3(BJ), 2 runs (125 to 132 atoms): 607 to 1,266 s each on 16 vCPUs (AMD EPYC, Intel Xeon).", "search for the precursor's poses on the layer with the learned potential PET-MAD and D3(BJ), 2 runs (130 to 137 atoms): 568 to 1,368 s each on 16 vCPUs (AMD EPYC, Intel Xeon).", "search for the precursor's reaction in the layer with the learned potential PET-MAD and D3(BJ), 4 runs (130 to 137 atoms): 1,846 to 3,350 s each on 16 vCPUs (AMD EPYC, Intel Xeon).", "r²SCAN+rVV10 relaxation of a molecule in our DFT code, with the learned potential PET-MAD choosing the steps, 6 runs (2 to 13 atoms): 15 to 47 s each on 8 vCPUs (AMD EPYC).", "r²SCAN+rVV10 single point of a molecule in our DFT code, with a search for lower electronic states, 6 runs (2 to 13 atoms): 16 to 91 s each on 8 vCPUs (AMD EPYC).", "r²SCAN+rVV10 relaxation in our DFT code, with the learned potential PET-MAD choosing the steps, 24 runs (117 to 137 atoms): 20 to 224 s each on 16 vCPUs (AMD EPYC, Intel Xeon).", "anneals by molecular dynamics, and relaxations with a learned potential, and not DFT, 6 runs (130 to 137 atoms): 132 to 171 s each on one shared H100.", "r²SCAN+rVV10 single point in our DFT code, with a search for lower electronic states, 17 runs (117 to 137 atoms): 48 to 252 s each on 16 vCPUs (AMD EPYC, Intel Xeon).", "r²SCAN+rVV10 search for a saddle in our DFT code, with the learned potential PET-MAD choosing the steps, 7 runs (130 to 137 atoms): 62 to 134 s each on 16 vCPUs (AMD EPYC, Intel Xeon).", "search for a free molecule's chelates with the learned potential PET-MAD and D3(BJ), 2 runs (13 atoms): 40 to 52 s each on 8 vCPUs (Intel Xeon).", "rev-vdW-DF2 single point in our DFT code, with a search for lower electronic states, 3 runs (125 to 132 atoms): 48 to 107 s each on 16 vCPUs (AMD EPYC, Intel Xeon).", "optB88-vdW single point in our DFT code, with a search for lower electronic states, 3 runs (125 to 132 atoms): 23 to 106 s each on 16 vCPUs (AMD EPYC, Intel Xeon).", "HSE06-D3(BJ) single point in our DFT code, with a search for lower electronic states, 3 runs (125 to 132 atoms): 128 to 343 s each on 16 vCPUs (AMD EPYC, Intel Xeon).", "ωB97M-V single point in our DFT code, with a search for lower electronic states, 3 runs (125 to 132 atoms): 430 to 741 s each on 16 vCPUs (AMD EPYC, Intel Xeon).", "rev-vdW-DF2 single point of a molecule in our DFT code, with a search for lower electronic states, 4 runs (2 to 13 atoms): 15 to 75 s each on 8 vCPUs (AMD EPYC, Intel Xeon).", "optB88-vdW single point of a molecule in our DFT code, with a search for lower electronic states, 4 runs (2 to 13 atoms): 11 to 75 s each on 8 vCPUs (AMD EPYC, Intel Xeon).", "HSE06-D3(BJ) single point of a molecule in our DFT code, with a search for lower electronic states, 2 runs (2 to 5 atoms): 14 to 23 s each on 8 vCPUs (AMD EPYC).", "ωB97M-V single point of a molecule in our DFT code, with a search for lower electronic states, 2 runs (2 to 5 atoms): 35 to 38 s each on 8 vCPUs (AMD EPYC).", "HSE06-D3(BJ) single point of a molecule in our DFT code, with a search for lower electronic states, 2 runs (13 atoms): 27 to 64 s each on 16 vCPUs (AMD EPYC, Intel Xeon).", "ωB97M-V single point of a molecule in our DFT code, with a search for lower electronic states, 2 runs (13 atoms): 91 to 171 s each on 16 vCPUs (AMD EPYC, Intel Xeon).", "rev-vdW-DF2 single points on 7 structures in our DFT code, with a search for lower electronic states, 2 runs (130 to 137 atoms): 440 to 477 s each on 16 vCPUs (AMD EPYC).", "optB88-vdW single points on 7 structures in our DFT code, with a search for lower electronic states, 2 runs (130 to 137 atoms): 405 to 837 s each on 16 vCPUs (AMD EPYC).", "HSE06-D3(BJ) single points on 7 structures in our DFT code, with a search for lower electronic states, 2 runs (130 to 137 atoms): 1,405 to 1,878 s each on 16 vCPUs (AMD EPYC, Intel Xeon).", "ωB97M-V single points on 7 structures in our DFT code, with a search for lower electronic states, 2 runs (130 to 137 atoms): 4,220 to 7,065 s each on 16 vCPUs (AMD EPYC, Intel Xeon).", "r²SCAN+rVV10 force constants by finite differences in our DFT code, 8 runs (125 to 137 atoms): 318 to 1,427 s each on 16 vCPUs (AMD EPYC, Intel Xeon).", "r²SCAN+rVV10 force constants by finite differences in our DFT code (5 atoms): 143 s on 8 vCPUs (AMD EPYC)."]}